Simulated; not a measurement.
{"formula": "MnScInF6", "space_group": "P312", "property": "infrared spectrum", "method": {"name": "r²SCAN+U (U = 1.7 eV on Mn), from the harmonic vibrations at Γ and the Born charges, with those charges from Berry phases, and with the electronic permittivity in HSE06", "program": "dft", "known_error": "In our tests of r²SCAN on 200 measured infrared and Raman lines of 41 crystals, half of the frequencies were within 1.6% and nine in ten within 7%, soft ones worst, but no intensity was compared with a measurement; none of those tests was on a magnet."}, "notes": ["In our tests HSE06's electronic permittivity was 5% below the measured one in MnO, and 7 to 25% below PBEsol+U's in four oxides.", "By symmetry, the optical modes are 3A1, seen in Raman spectra alone; 5A2, seen in infrared spectra alone; and 8E, seen in both Raman and infrared spectra.", "Only a few kinds of bond are examined in naming a mode's motion, so it may also stretch others.", "The lines are at their harmonic, transverse frequencies. Stability away from Γ wasn't calculated. Intensities are areas, averaged over directions and for a mole of the formula as it's written. A relative one has the largest as 100, and is null where symmetry forbids the line. Brackets give the direction of the field that is absorbed. Only the main shares of the kinetic energy are given.", "The remaining notes are on the crystal's structure and ground state.", "In our tests on five chlorides and bromides, the gap in r²SCAN with a U was up to 1.5 eV too narrow. We have tested no fluoride, whose gap may be several eV too narrow.", "r²SCAN+U can choose the wrong magnetic order, or give one to a crystal that really has none."], "caution": "Some of these results are doubtful; see the notes after them.", "structure": {"cell": {"a": 5.631, "c": 5.71}, "sites": [["Mn", "1a", 0, 0, 0], ["Sc", "1c", "1/3", "2/3", 0], ["In", "1f", "2/3", "1/3", 0.5], ["F", "6l", 0.0556, 0.3468, 0.1943]], "relaxed_in": "r²SCAN+U (U = 1.7 eV on Mn)", "starting_structure": "a calculated one from the Alexandria database"}, "values": {"infrared_active_lines": 13, "strongest_line_cm-1": 333, "its_intensity_km_per_mol": 872, "total_intensity_km_per_mol": 2977, "highest_polar_longitudinal_frequency_cm-1": 540, "lines": [{"frequency_cm-1": 50, "symmetry": "E (⊥ c)", "relative_intensity": 13, "raman_active": true, "kinetic_energy": "In 64%, F 23%"}, {"frequency_cm-1": 58, "symmetry": "A2 (∥ c)", "relative_intensity": 11, "raman_active": false, "kinetic_energy": "In 63%, F 28%"}, {"frequency_cm-1": 91, "symmetry": "A2 (∥ c)", "relative_intensity": 1, "raman_active": false, "kinetic_energy": "F 64%, Mn 29%"}, {"frequency_cm-1": 93, "symmetry": "E (⊥ c)", "relative_intensity": 0, "raman_active": true, "kinetic_energy": "F 99%"}, {"frequency_cm-1": 122, "symmetry": "A2 (∥ c)", "relative_intensity": 3, "raman_active": false, "kinetic_energy": "F 50%, Sc 27%, Mn 22%"}, {"frequency_cm-1": 147, "symmetry": "A1", "relative_intensity": null, "raman_active": true, "kinetic_energy": "F 100%"}, {"frequency_cm-1": 175, "symmetry": "E (⊥ c)", "relative_intensity": 13, "raman_active": true, "kinetic_energy": "F 86%"}, {"frequency_cm-1": 224, "symmetry": "E (⊥ c)", "relative_intensity": 21, "raman_active": true, "kinetic_energy": "F 88%", "motion": "stretches Mn–F"}, {"frequency_cm-1": 253, "symmetry": "E (⊥ c)", "relative_intensity": 3, "raman_active": true, "kinetic_energy": "F 42%, Mn 34%, Sc 24%"}, {"frequency_cm-1": 307, "symmetry": "A2 (∥ c)", "relative_intensity": 17, "raman_active": false, "kinetic_energy": "F 74%, Mn 23%", "motion": "stretches Mn–F"}, {"frequency_cm-1": 333, "symmetry": "E (⊥ c)", "relative_intensity": 100, "raman_active": true, "kinetic_energy": "F 76%, Mn 15%", "motion": "stretches Mn–F"}, {"frequency_cm-1": 344, "symmetry": "E (⊥ c)", "relative_intensity": 2, "raman_active": true, "kinetic_energy": "F 98%", "motion": "stretches Sc–F"}, {"frequency_cm-1": 386, "symmetry": "A1", "relative_intensity": null, "raman_active": true, "kinetic_energy": "F 100%", "motion": "stretches Mn–F"}, {"frequency_cm-1": 427, "symmetry": "A2 (∥ c)", "relative_intensity": 71, "raman_active": false, "kinetic_energy": "F 50%, Sc 47%", "motion": "stretches Sc–F"}, {"frequency_cm-1": 450, "symmetry": "E (⊥ c)", "relative_intensity": 86, "raman_active": true, "kinetic_energy": "F 54%, Sc 44%", "motion": "stretches Sc–F"}, {"frequency_cm-1": 480, "symmetry": "A1", "relative_intensity": null, "raman_active": true, "kinetic_energy": "F 100%", "motion": "stretches Sc–F"}]}, "ground_state": {"method": "r²SCAN+U", "program": "dft", "energy_above_hull_meV_per_atom": 69, "magnetic_order": "ferromagnetic", "kind_of_order_is_decided_in_this_method": false}, "notes_on_the_results": {"notes": ["The second strongest line, at 450 cm⁻¹, is 86% as strong as the strongest, so a small error could make them change places.", "The Born charges, as means over directions and each element's atoms, are 2.35 for Mn, 3.59 for Sc, 1.76 for In and −1.28 for F. A line's dipole needn't follow from the mean Born charges, since their principal values run from −1.87 to −0.64 for F.", "The remaining notes are on the crystal's structure and ground state.", "The magnetic order is undecided, since the lowest states are too close to rank with confidence.", "The gap depends on the order: in r²SCAN+U and on the same k-points, another state, with opposed spins and no net moment, has a gap that is 0.26 eV wider."]}, "run_times": {"this_property": ["r²SCAN+U finite-difference Γ-point phonons with their ground state (9 atoms, 4×4×4 k-mesh, spin-polarised): 2.0 min on 16 vCPUs (Intel Xeon).", "r²SCAN+U single point with Berry-phase polarisation, 10 runs (9 atoms, 4×4×4 k-mesh, spin-polarised): 18 to 44 s each on 4 vCPUs (Intel Xeon), summing to 5.9 min.", "HSE06 single point (9 atoms, 3×3×3 k-mesh, spin-polarised): 24 s on 16 vCPUs (Intel Xeon).", "HSE06 DFPT permittivity and Born charges with their ground state (9 atoms, 3×3×3 k-mesh, further k-points of its own for the field's response, spin-polarised): 3.0 min on 16 vCPUs (Intel Xeon).", "Together these used 1.8 vCPU-hours."]}}